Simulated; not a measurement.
{"formula": "ThOs4P12", "space_group": "Im-3", "property": "orbital make-up of the electronic states", "method": {"name": "r²SCAN, with Löwdin's projections of the states", "program": "our DFT code", "known_error": "In our tests on 61 crystals, our DFT code and VASP agreed within 0.05 eV on a centre and 1 point on a share nine times in ten, but another choice of orbitals often changes a share by 10 to 60% of itself, and typically moves a centre by 0.1 eV, or by 0.3 for an early metal's d and 0.7 for a metal's p."}, "notes": ["Our DFT code projects the states on free atoms' orbitals, made orthogonal by Löwdin's method, and our own script averages over energy, so counts and shares are approximate.", "A shell's centre is the mean energy of the middle 80% of its filled states, over all its element's atoms, and its marks are the means around their 10% and 90% points. Its count includes its share of the bonds, so a formally empty shell has one too.", "Energies are from the valence-band top, and states are counted down to −12 eV, or −17 for Th 6d and P 3p. A shell may have gaps between its marks, so its centre is a mean and needn't be a level. Weight in a distant band can pull a mark far out, and the centre too.", "The shares of the highest filled and the lowest empty state are means over any states that are degenerate with them. Those within 0.3 eV can differ, since a flatter band nearby can outweigh that state.", "In reality the 5f states of Th are much changed by spin–orbit coupling and by correlation, which are left out, so their figures are only a rough guide.", "The rest of the states lies in shells that aren't named, such as most elements' outer s, or in no orbital, as between the atoms. Most metals' empty p shells aren't projected on, so their neighbours' counts and shares take in part of that weight.", "The d shell of Th is wide enough to take in part of the neighbours' states, so its weight in the filled states can be too high.", "The f shell of Th is empty in the free atom, so its count is mixed in from other states, and its weight in the filled states depends much on the projection.", "r²SCAN puts the empty f levels of Th too low, so their share of the lowest empty states can be too high.", "These states are calculated without spin–orbit coupling, which would split Os 5d, Th 5f and Th 6d."], "caution": "The crystal's structure or ground state is in some doubt; see the notes after the results.", "structure": {"cell": {"a": 8.102}, "sites": [["Th", "2a", 0, 0, 0], ["Os", "8c", 0.25, 0.25, 0.25], ["P", "24g", 0, 0.1436, 0.3551]], "relaxed_in": "r²SCAN", "starting_structure": "a calculated one from the Alexandria database"}, "values": {"filled_shells": {"Th 6d": {"electrons_per_atom": 2.5, "centre_eV": -5.14, "lower_mark_eV": null, "upper_mark_eV": -1.6}, "Th 5f": {"electrons_per_atom": 0.8, "centre_eV": -2.45, "lower_mark_eV": -6.5, "upper_mark_eV": -0.9}, "Os 5d": {"electrons_per_atom": 7.1, "centre_eV": -3.26, "lower_mark_eV": -6.8, "upper_mark_eV": -1.4}, "P 3p": {"electrons_per_atom": 3.4, "centre_eV": -4.63, "lower_mark_eV": -9.2, "upper_mark_eV": -1.6}}, "shares_within_0.3_eV_of_the_valence_band_top_percent": {"P 3p": 62, "Th 5f": 23, "Os 5d": 4, "Th 6d": 1, "the rest": 10}, "shares_within_0.3_eV_of_the_conduction_band_bottom_percent": {"P 3p": 36, "Th 6d": 28, "Os 5d": 17, "Th 5f": 4, "the rest": 16}, "shares_of_the_highest_filled_state_percent": {"P 3p": 64, "Th 5f": 28, "the rest": 8}, "shares_of_the_lowest_empty_state_percent": {"P 3p": 35, "Th 6d": 31, "Os 5d": 17, "the rest": 17}}, "ground_state": {"method": "r²SCAN", "program": "our DFT code", "energy_above_hull_meV_per_atom": 0, "magnetic_order": "none"}, "notes_on_the_results": {"notes": ["Part of Th 6d lies far down, among the s bands, which pull its lower mark down to −11.9 eV, so that isn't given as a value.", "The remaining notes are on the crystal's structure and ground state.", "In r²SCAN, a gap as narrow as this crystal's is often half the real one, or less."]}, "run_times": {"this_property": ["Our DFT code, r²SCAN single point with density of states (17 atoms, 5×5×5 k-mesh, 10×10×10 k-mesh for the density of states): 16 s on 16 vCPUs (Intel Xeon)."]}}